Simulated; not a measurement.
{"step": "Rh(acac)(CO)2* → Rh(CO)2* + acac*", "covered_by": "acac*, 3 in the cell, or 1.7 a nm²", "abbreviations": {"acac": "acetylacetonate, C5H7O2"}, "face": "Rh(211)", "about": "Part of a network of reactions for the thermal atomic layer deposition of Rh on itself. The slab was cut from the crystal at rev-vdW-DF2's lattice (a = 3.811 Å), and is 8.4 Å thick, with its lowest 50% of atoms held. It has (111) terraces three atoms wide, between (100) steps. In rev-vdW-DF2's tests of this slab with Cl, CO and an adatom, a finer k-mesh than the energies' moved an energy of adsorption by up to 0.02 eV (1.3%), a wider cell (where the site was the same) by 0.006 eV (0.4%), and more held layers by 0.03 eV (1.7%), where the percentages are of those energies' mean size. The clean slab has no moment in rev-vdW-DF2, but r²SCAN+rVV10 has a magnetic state that is 2 meV an atom lower, which isn't used.", "method": "Plane-wave PAW DFT in our DFT code. rev-vdW-DF2 made the structures and vibrations, from starts that learned potentials proposed, and r²SCAN+rVV10, optB88-vdW and RPBE are single points on those structures. optB88-vdW is close kin to rev-vdW-DF2, so their agreement shows little. RPBE has no dispersion, so it binds large fragments too weakly, to the slab and to each other. A star marks what is adsorbed. Energies are electronic, with no zero-point energy unless they say so. PET-MAD ran with D3 dispersion. The slab is Rh120, with its lowest 60 atoms held, in a cell of 1.78 nm² by 27.5 Å, with a dipole correction. Its k-mesh is 2×2 shifted for structures and 2×2 shifted for energies, which are extrapolated from a Gaussian smearing of 0.2 eV. Each energy had a search for lower electronic states. rev-vdW-DF2's also tested for a magnet, and the other methods have spin only where it found one. In a bond or a structure the slab's atoms are marked (s) and the layer's (l), and z is from the slab's highest atom under the layer alone. Atoms count as bonded within 1.22 times the sum of their covalent radii plus 0.1 Å, and hollows of different stacking aren't told apart. Wavenumbers are with the slab held still, so by the reduced mass the stretch of a bond to one of its atoms is too low, by up to about half where that atom is much the lighter. The layer is held still too, so the stretch of a heavy atom's bond to one of its light atoms can be several times too low. The layer's copies are spectators, and whatever the equation names is added to them. Every structure has that same count, which stay whole on the slab but are arranged anew, and its energy is taken against the layer alone, as its own search arranged it, which needn't be the lowest way. What is added can squeeze the spectators into the rest of a small cell, which can cost more than on a wide face at this coverage. Only a metal atom that is added, bare or in a complex, may bond to spectators, and not if one of its ligands is their like. Any other bond to one counts as another species, and so as another step. Whether such a layer would form, or last at a process's temperature, isn't tested here. Each reactant and product is at its lowest found, in a cell of its own with the whole layer. But Rh(acac)(CO)2* was sought by landing the free molecule, so a lower form may lie behind a barrier. A path may pass through such a form, and the values still count from the given one.", "the_layer_alone_in_rev-vdW-DF2": {"copies_by_their_bonds": {"C to 1 Rh (×2); O to 1 Rh (×2)": 2, "C to 1 Rh (×3); O to 1 Rh (×2)": 1}}, "search": "The learned potential PET-MAD began 32 scans, tried tops in 64 further arrangements of the spectators, and refined the lowest. DFT tried 2 of its lowest paths, and a lower one may exist. Moves between sites, of the spectators too, are taken to be faster than the step.", "known_errors": ["Against 15 barriers of small molecules on Ru, Rh, Ir and NiAl, derived from measurements (three are those of functionals that match molecular beams, one of them RPBE), the mean absolute error was 0.41 eV (46% of the mean size) in rev-vdW-DF2, 0.50 (55%) in r²SCAN+rVV10, 0.35 (39%) in optB88-vdW and 0.16 (18%) in RPBE. On average rev-vdW-DF2 put the 7 from the gas 0.56 eV (77%) too low, the 5 splittings on the surface 0.29 eV (31%) too low and the 3 recombinations 0.28 eV (22%) too high. In rev-vdW-DF2, 29 differences between them of over 0.2 eV (0.87 on average) were 58% off, and 86% had the right sign. So rev-vdW-DF2 missed our pass mark (0.2 eV and 25%, with differences under 50% off and 85% right in sign). RPBE met it. Trends between faces are barely tested. No measured case had a halogen, a precursor or a large ligand, or was on Mo or a silicide.", "In all 26 whole reactions that were checked against tabulated enthalpies (of metal halides, carbonyls and RuO₄), all four methods put the way from the gaseous precursor to the film too far uphill, by a mean 1.6 to 1.9 eV a molecule (47% to 57% of the mean size). Their spread doesn't show this error, and how it's shared among the steps is unknown.", "That check is of clean faces. Among spectators only two values were checked, water's binding among O on Ru and CO's barrier to burning among O on Rh (with 0.44 of a layer, against the measured 0.5), and the mean absolute error was 0.18 eV (20% of the mean size) in rev-vdW-DF2, 0.33 (37%) in r²SCAN+rVV10, 0.18 (21%) in optB88-vdW and 0.27 (30%) in RPBE. These are too few for a pass.", "A lower arrangement may exist. A fragment that is no step's reactant has seldom had such a start.", "Of 161 random states and tops on covered faces, a search twice as long from another seed found one lower by over 0.1 eV for 29 (18%), by 1.12 eV at most, and only a higher one for 25. It found one for 1 of the 2 that had none.", "In 14 random cases with no spin in the narrower cells, VASP's r²SCAN+rVV10 gave the saddles' heights over their two ends within 0.008 eV of this program's on average (1.0% of their mean size), and 0.04 eV at worst."], "outcome": "The top is a saddle that was converged on DFT's forces, with a negative curvature along its mode. DFT relaxations from its two sides gave the structures before and after it. Those could stop at 0.05 eV/Å, so either may be a shelf and no true minimum.", "top_above_the_reactants_eV": {"covered": {"rev-vdW-DF2": 0.56, "r²SCAN+rVV10": 0.39, "optB88-vdW": 0.67, "RPBE": 1.87, "range": "1.48 eV, 170% of their mean size (0.28 eV without RPBE)"}, "clean": {"rev-vdW-DF2": 0.33, "r²SCAN+rVV10": 0.34, "optB88-vdW": 0.36, "RPBE": 0.39}}, "top_above_the_free_molecule_eV": {"covered": {"rev-vdW-DF2": -2.58, "r²SCAN+rVV10": -3.23, "optB88-vdW": -2.64, "RPBE": 0.88, "range": "4.11 eV, 176% of their mean size (0.65 eV without RPBE)", "signs": "differ, but only by RPBE's"}, "clean": {"rev-vdW-DF2": -3.79, "r²SCAN+rVV10": -4.43, "optB88-vdW": -3.72, "RPBE": -1.3}}, "rise_of_the_top_from_the_clean_face_eV": {"rev-vdW-DF2": 1.21, "r²SCAN+rVV10": 1.2, "optB88-vdW": 1.08, "RPBE": 2.18, "range": "1.10 eV, 78% of their mean size (0.13 eV without RPBE)", "signs": "agree"}, "rates": {"about": "By transition-state theory, at kT/h over the highest in free energy of the top and the two sides, with no tunnelling, diffusion or count of equivalent paths. Where two fragments meet, a constant is per site, and is to be multiplied by both coverages. The adsorbate's atoms vibrate harmonically on a rigid slab, with imaginary modes and those under 50 cm⁻¹ raised to that, which understates the entropy of what is loosely bound. They leave out the layer's own vibrations and the entropy of its arrangements. The products apart have no energy here, so no rise to them is counted.", "°C": [200, 300, 400], "forward": {"rev-vdW-DF2_zero_point_change_to_the_top_eV": -0.1, "rev-vdW-DF2_prefactor_over_the_top_at_300_°C_per_s": "4.7e+11", "log10_rate_constant_per_s": {"rev-vdW-DF2": [6.7, 7.6, 8.2], "r²SCAN+rVV10": [8.5, 9.1, 9.5], "optB88-vdW": [5.5, 6.6, 7.4], "RPBE": [-7.3, -3.9, -1.6], "range": [15.8, 13.0, 11.1], "range_without_RPBE": [3.0, 2.5, 2.1]}}, "from_the_gas": {"about": "Of an ideal gas that is trapped at every collision, and then either leaves or takes this step, on 15 sites a nm². It assumes a free way to where the path begins, which may be a ready hole in the layer, so the real chance may be orders of magnitude lower.", "collisions_per_site_and_s_at_10_Pa": [5000.0, 4600.0, 4200.0], "log10_chance_per_collision_if_the_way_in_is_free": {"rev-vdW-DF2": [0.0, 0.0, 0.0], "r²SCAN+rVV10": [0.0, 0.0, 0.0], "optB88-vdW": [0.0, 0.0, 0.0], "RPBE": [-16.0, -14.4, -13.2], "range": [16.0, 14.4, 13.2], "range_without_RPBE": [0.0, 0.0, 0.0]}}}, "in_rev-vdW-DF2": {"apart": {"Rh(acac)(CO)2*": "Rh to 3 Rh; C to 1 Rh (×2)"}, "along_the_path": {"before": {"eV_against_the_top_on_the_structures_mesh": -0.22, "parting_Rh1–O7_Å": 2.25, "bonded": "Rh to 5 Rh; C to 1 Rh (×3); O to 1 Rh"}, "top": {"eV_against_the_top_on_the_structures_mesh": 0.0, "parting_Rh1–O7_Å": 2.88, "bonded": "Rh to 5 Rh; C to 1 Rh (×4); O to 1 Rh (×2)"}, "after": {"eV_against_the_top_on_the_structures_mesh": -0.13, "parting_Rh1–O7_Å": 3.62, "bonded": "Rh to 5 Rh; C to 1 Rh (×4); O to 1 Rh (×2)"}}, "at_the_top": {"bonds_to_the_slab_Å": {"Rh1–Rh(s)": [2.68, 2.69, 2.71, 2.71, 2.76], "C6–Rh(s)": [2.19], "O7–Rh(s)": [2.26], "C8–Rh(s)": [2.21], "O15–Rh(s)": [2.07], "C16–Rh(s)": [1.98], "C18–Rh(s)": [1.97]}, "own_bonds_Å": {"C2–C6": 1.51, "C6–O7": 1.35, "C6–C8": 1.45, "C8–C10": 1.43, "C10–C11": 1.5, "C10–O15": 1.28, "Rh1–C16": 2.0, "C16–O17": 1.18, "Rh1–C18": 2.0, "C18–O19": 1.19}, "bader_charge_e": -0.96, "bader_charges_e": {"Rh1": 0.25, "C2": 0.02, "C6": 0.55, "O7": -1.01, "C8": -0.11, "C10": 0.77, "C11": 0.01, "O15": -1.08, "C16": 0.82, "O17": -1.08, "C18": 0.8, "O19": -1.09}, "work_function_eV": {"the_layer_alone": 4.52, "with_it": 4.24}, "wavenumbers_cm-1": "49i 66 81 88 91 106 117 129 129 150 159 189 201 206 214 224 260 315 332 357 365 369 380 386 387 439 483 504 569 627 813 839 899 974 977 984 997 1127 1205 1238 1323 1337 1366 1395 1398 1406 1425 1435 1765 1801 2835 2907 2963 2985 3012 3058 3095", "to_the_nearest_spectators_Å": ["H4–H(l) 2.12", "O15–H(l) 2.21", "C18–H(l) 2.64"], "structure_Å": "Rh1 0.00 0.00 0.81; C2 2.80 -1.41 2.45; H3 3.48 -2.25 2.64; H4 1.99 -1.75 1.79; H5 2.35 -1.09 3.40; C6 3.51 -0.24 1.82; O7 2.70 0.76 1.43; C8 4.93 -0.07 2.10; H9 5.39 -0.91 2.63; C10 5.67 1.14 2.09; C11 7.09 1.18 2.58; H12 7.23 2.05 3.23; H13 7.76 1.32 1.71; H14 7.39 0.26 3.10; O15 5.20 2.26 1.68; C16 -1.44 1.07 1.70; O17 -1.57 1.48 2.80; C18 -0.80 -1.60 1.70; O19 -0.69 -2.01 2.81; Rh(s) -0.24 1.23 -1.56; Rh(s) 0.34 -1.44 -1.52; Rh(s) 2.20 0.33 -0.73; Rh(s) -2.42 0.82 0.00; Rh(s) -1.79 -1.88 0.02; Rh(s) 4.65 -0.61 -0.02; Rh(s) 4.07 2.09 -0.05; H(l) 1.11 -3.68 1.91; H(l) 5.12 4.21 2.72; H(l) -3.03 -3.00 1.63"}}, "notes": ["Rh(acac)(CO)2* is bound differently on the clean face (Rh to 5 Rh; C to 1 Rh (×4); O to 1 Rh), so the two faces' values are of unlike states."], "doubts": ["The barrier to getting through the layer from the gas has no estimate here, and may be what limits this step.", "Some of these results are doubtful; see the notes after them."], "notes_on_the_results": {"doubts": ["In rev-vdW-DF2 1 of 4 starts of Rh(acac)(CO)2* on the clean face didn't stay as they were. The lowest of those became Rh(CO)2* + acac*, 0.12 eV above the given state, which may be short-lived."]}, "run_times": ["a search for a fragment's layers with the learned potential PET-MAD (260 atoms): 11,988 s on 16 vCPUs (AMD EPYC).", "anneals by molecular dynamics, and relaxations with a learned potential, and not DFT (162 atoms): 139 s on one shared H100.", "relaxations with a learned potential, and not DFT (162 atoms): 3 s on one shared H100.", "rev-vdW-DF2 relaxation of a slab in our DFT code, 4 runs (162 atoms): 449 to 1,946 s each on 16 vCPUs (AMD EPYC).", "rev-vdW-DF2 single point on a slab in our DFT code, with a search for lower electronic states, 3 runs (162 to 181 atoms): 105 to 977 s each on 16 vCPUs (AMD EPYC, Intel Xeon).", "a search for a fragment's poses with the learned potential PET-MAD (139 atoms): 3,002 s on 16 vCPUs (Intel Xeon).", "a search for a step's saddles with the learned potential PET-MAD, 2 runs (139 to 181 atoms): 3,741 to 3,908 s each on 16 vCPUs (Intel Xeon).", "a search for a fragment's poses among spectators with the learned potential PET-MAD (181 atoms): 2,639 s on 16 vCPUs (AMD EPYC).", "rev-vdW-DF2 search for a saddle and its ends in our DFT code, with the learned potential PET-MAD choosing the steps (181 atoms): 7,073 s on 16 vCPUs (Intel Xeon).", "r²SCAN+rVV10 single point on a slab in our DFT code, with a search for lower electronic states, 2 runs (162 to 181 atoms): 385 to 499 s each on 16 vCPUs (AMD EPYC, Intel Xeon).", "optB88-vdW single point on a slab in our DFT code, with a search for lower electronic states, 2 runs (162 to 181 atoms): 156 to 247 s each on 16 vCPUs (Intel Xeon).", "RPBE single point on a slab in our DFT code, with a search for lower electronic states, 2 runs (162 to 181 atoms): 85 to 130 s each on 16 vCPUs (AMD EPYC, Intel Xeon).", "rev-vdW-DF2 force constants of an adsorbate by finite differences in our DFT code, 4 runs (181 atoms): 1,751 to 3,915 s each on 16 vCPUs (AMD EPYC, Intel Xeon)."]}